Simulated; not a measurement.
{"formula": "YCuPO", "space_group": "P4/nmm", "property": "band gap", "method": {"name": "HSE06, without phonons or spin–orbit coupling", "program": "dft", "known_error": "In our tests HSE06 closed several narrow gaps, of up to 0.3 eV, and an optical one of 0.75 eV. A zero can also be false where the real crystal has a lower symmetry."}, "notes": ["The calculation keeps the crystal's symmetry, so it could miss a gap that needs orbitals or charges to order, or atoms to pair."], "values": {"band_gap_eV": 0.0}, "structure": {"origin_choice": 2, "cell": {"a": 3.859, "c": 8.208}, "sites": [["Y", "2c", 0.25, 0.25, 0.364], ["Cu", "2a", 0.75, 0.25, 0], ["P", "2c", 0.25, 0.25, 0.842], ["O", "2b", 0.75, 0.25, 0.5]], "relaxed_in": "r²SCAN", "starting_structure": "a calculated one from the Open Quantum Materials Database"}, "ground_state": {"method": "r²SCAN", "program": "dft", "energy_above_hull_meV_per_atom": 49, "band_gap_eV": 0.0, "magnetic_order": "none"}, "run_times": {"this_property": ["HSE06 single point with band energies (8 atoms, 128 k-points, bands at 2 k-points): 22 s on 16 vCPUs (AMD EPYC).", "HSE06 single point (8 atoms, 128 k-points): 15 s on 16 vCPUs (Intel Xeon).", "Together these used 9.9 vCPU-minutes."]}}